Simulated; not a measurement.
{"formula": "Fe3P", "space_group": "P1", "property": "relaxed structure and ground state", "method": {"name": "PBE+U (U = 3.5 eV on Fe)", "program": "dft", "in_general": "The crystal is relaxed with density functional theory in a plane-wave PAW code, using PBE+U, with spin. That is PBE, a GGA functional, with Dudarev's U of 2.4 eV on V, 2.8 eV on Cr, 3.9 eV on Mn, 3.5 eV on Fe, 3.32 eV on Co, 6.2 eV on Ni, 4.38 eV on Mo and 6.2 eV on W. DFT starts from a learned potential's guess (PET-MAD or PET-OMat) where that lies near the starting structure, and from the starting structure too where the guess goes far. A few collinear magnetic orders are tried wherever a moment survives, and the relaxation keeps the starting symmetry unless such an order, or an order of the orbitals, lowers it. All this is at 0 K, for perfectly ordered crystals, without zero-point energy, spin–orbit coupling or long-range dispersion forces. Each U acts on the metal's d orbitals, made orthogonal to its neighbours' orbitals. The values are those that Wang et al. use (2021, Sci. Rep. 11, 15496), but we refitted V's, Cr's and Fe's to measured enthalpies, since theirs act on other orbitals and are too strong on these. With a U the d electrons can settle in several states. So where a magnetic ion's electrons have a choice of orbitals, or a magnet has little or no gap, the DFT code searches for the lowest state within the cell. Where its orbitals have less symmetry than the crystal, the atoms are free to follow.", "caveats": ["The U was chosen for oxides and halides, and favours moments. In our tests of r²SCAN+U the alloy FeAl, which has no magnetic order, got 2.7 μB on Fe."]}, "notes": ["The U was chosen for oxides and halides, and favours moments. In our tests of r²SCAN+U the alloy FeAl, which has no magnetic order, got 2.7 μB on Fe."], "caution": "Some of these results are doubtful; see the notes after them.", "structure": {"cell": {"a": 4.885, "b": 6.982, "c": 7.057, "alpha": 82.4, "beta": 70.42, "gamma": 72.34}, "sites": [["Fe", "1a", 0, 0, 0], ["Fe", "1a", 0.0101, 0.1636, 0.3625], ["Fe", "1a", 0.158, 0.3291, 0.9454], ["Fe", "1a", 0.2767, 0.7555, 0.2801], ["Fe", "1a", 0.3096, 0.7621, 0.6586], ["Fe", "1a", 0.3526, 0.418, 0.5232], ["Fe", "1a", 0.5626, 0.3471, 0.1517], ["Fe", "1a", 0.6154, 0.9797, 0.3727], ["Fe", "1a", 0.681, 0.0569, 0.7168], ["Fe", "1a", 0.7244, 0.4284, 0.7327], ["Fe", "1a", 0.7443, 0.709, 0.9551], ["Fe", "1a", 0.8449, 0.5458, 0.3053], ["P", "1a", 0.1666, 0.1379, 0.6638], ["P", "1a", 0.2516, 0.6194, 0.9987], ["P", "1a", 0.4532, 0.0444, 0.0845], ["P", "1a", 0.8785, 0.7239, 0.5671]], "relaxed_in": "PBE+U (U = 3.5 eV on Fe)", "starting_structure": "a calculated one from the Materials Project", "before_relaxation": {"space_group": "I-4", "cell": {"a": 9.099, "c": 4.389}, "sites": [["Fe", "8g", 0.0269, 0.1384, 0.2481], ["Fe", "8g", 0.0817, 0.6032, 0.0112], ["Fe", "8g", 0.1709, 0.717, 0.4893], ["P", "8g", 0.0425, 0.2062, 0.7467]]}}, "values": {"volume_Å3_per_atom": 13.5, "density_g_per_cm3": 6.1, "band_gap_eV": 0.0, "magnetic_order": "antiferromagnetic", "net_spin_moment_μB_per_formula_unit": 0.0, "largest_atomic_spin_moment_μB": 2.89}, "notes_on_the_results": {"notes": ["Relaxed Fe₃P: space group P1, 16 atoms in the primitive cell, 13.50 Å³ per atom, 6.10 g/cm³", "The crystal began in space group I-4 with 16 atoms in the primitive cell, and lost some of that symmetry.", "Neighbours: Fe1, Fe5 and Fe9 have 4 P at 2.41 to 2.59 Å and 8 Fe at 2.58 to 3.09 Å. Fe2 and Fe7 have 2 P at 2.39 to 2.47 Å and 10 Fe at 2.53 to 3.08 Å. Fe3 and Fe4 have 3 P at 2.31 to 2.52 Å and 10 Fe at 2.58 to 3.02 Å. Fe6 has 2 P at 2.37 and 2.59 Å and 11 Fe at 2.53 to 3.19 Å. Fe8 has 3 P (1 at 2.36, 1 at 2.42 and 1 at 2.52 Å) and 9 Fe at 2.60 to 3.02 Å. Fe10 has 3 P (2 at 2.43 and 1 at 2.55 Å) and 10 Fe at 2.69 to 3.08 Å. Fe11 has 4 P at 2.45 to 2.59 Å and 8 Fe at 2.61 to 2.95 Å. Fe12 has 2 P at 2.43 and 2.52 Å and 9 Fe at 2.56 to 2.94 Å. P1, P2 and P3 have 9 Fe at 2.31 to 2.59 Å. P4 has 9 Fe at 2.33 to 2.59 Å.", "Formation energy: not given, since in PBE+U it is measured from an energy of Fe fitted to oxides and halides, which may not hold here. In our tests in r²SCAN+U such fitted energies put FeS₂, MoS₂, VN, WC and NiAl 0.3 to 0.6 eV per atom above their measured enthalpies.", "Energy above competing phases: not given, for the same reason.", "Magnetism: antiferromagnetic, with no net moment. Spins are parallel out to 2.77 Å, and opposed in all of the Fe2–Fe4 pairs at 2.80 Å and in all of the Fe3–Fe9 pairs at 2.80 Å. The moments within atomic spheres, whose radii are about 0.4 of each atom's shortest bond and so grow with it, are Fe11 ±2.75, Fe5 ±2.73, Fe9 ±2.76, Fe1 ±2.78, Fe2 ±2.81, Fe7 ±2.87, Fe12 ±2.89, Fe6 ±2.87, Fe8 ±2.72, Fe3 ±2.70, Fe4 ±2.69, Fe10 ±2.79 μB.", "This is the lowest state found from 66 collinear starts. On one structure close to the final one, rougher runs with fewer k-points give the states these energies in meV per Fe, by the share of pairs that are opposed: this order (none of Fe6–Fe7 at 2.53 Å, none of Fe12–Fe2 at 2.56 Å, none of Fe11–Fe4 at 2.61 Å, none of Fe5–Fe6 at 2.63 Å, none of Fe2–Fe9 at 2.63 Å and all of Fe2–Fe4 at 2.80 Å), −59; none of Fe6–Fe7 at 2.53 Å, all of Fe12–Fe2 at 2.56 Å, none of Fe11–Fe4 at 2.61 Å, none of Fe5–Fe6 at 2.63 Å, all of Fe2–Fe9 at 2.63 Å and all of Fe2–Fe4 at 2.80 Å, −10.8; parallel, 0; all of Fe6–Fe7 at 2.53 Å, none of Fe12–Fe2 at 2.56 Å, none of Fe11–Fe4 at 2.61 Å, all of Fe5–Fe6 at 2.63 Å, none of Fe2–Fe9 at 2.63 Å and all of Fe2–Fe4 at 2.80 Å, +5.8. With each relaxed and with the full k-points, this state lies 60 meV per Fe below parallel spins. The list leaves out further states, from +0.8 up.", "Occupations of the d shells' natural orbitals, out of 1 for each spin, with U = 3.5 eV on Fe: Fe11, majority 0.98, 0.97 × 2, 0.96, 0.94 and minority 0.83, 0.75, 0.15, 0.14, 0.10; Fe5, majority 0.98 × 2, 0.97, 0.95, 0.94 and minority 0.83, 0.78, 0.14, 0.12, 0.09; Fe9, majority 0.98 × 2, 0.97, 0.94 × 2 and minority 0.81, 0.72, 0.16, 0.15, 0.10; Fe1, majority 0.98 × 2, 0.97, 0.96, 0.94 and minority 0.85, 0.65, 0.19, 0.13, 0.11. Other sites are left out.", "These electrons may settle in several states, and this is the lowest that a search found in this cell. Their orbitals have less symmetry than the starting structure, and the atoms were free to follow.", "Band gap (PBE+U): none, so it is a metal. The density of states at the Fermi level, averaged over about 0.1 eV, is 0.30 per eV per atom."], "on_the_method": {"caveats": ["Formation energy: not given, since in PBE+U it is measured from an energy of Fe fitted to oxides and halides, which may not hold here. In our tests in r²SCAN+U such fitted energies put FeS₂, MoS₂, VN, WC and NiAl 0.3 to 0.6 eV per atom above their measured enthalpies."]}}, "run_times": {"this_calculation": ["PBE+U single point, 22 runs: from 20 s (32 atoms, 12 k-points, spin-polarised, light settings) to 8.3 min (16 atoms, 160 k-points, spin-polarised, light settings) on 4 vCPUs, summing to 38 min.", "PBE+U single point, 90 runs: from 29 s (16 atoms, 192 k-points, spin-polarised, light settings) to 15 min (32 atoms, 112 k-points, spin-polarised, light settings) on 16 vCPUs, summing to 5.0 h.", "PBE+U single point (32 atoms, 270 k-points, spin-polarised): 9.7 min on 32 vCPUs (AMD EPYC).", "PBE+U search for the lowest filling of the orbitals, 3 runs (spin-polarised, light settings): from 4.5 min (32 atoms, 8 k-points) to 8.8 min (16 atoms, 12 k-points) on 4 vCPUs (AMD EPYC), summing to 21 min.", "PBE+U relaxation, 14 runs (spin-polarised): from 2.1 min (16 atoms, 196 k-points, 3 steps) to 24 min (32 atoms, 112 k-points, 15 steps) on 16 vCPUs, summing to 3.3 h.", "PBE+U single point, 58 runs (spin-polarised): from 84 s (16 atoms, 160 k-points, light settings) to 36 min (32 atoms, 80 k-points, light settings) on 16 vCPUs, summing to 12 h.", "PBE+U single point, 8 runs (spin-polarised): from 8.7 min to 30 min (both of those: 32 atoms, 80 k-points, light settings) on 32 vCPUs, summing to 2.3 h.", "PBE+U single point, 6 runs (spin-polarised): from 61 s (32 atoms, 12 k-points, light settings) to 3.8 min (16 atoms, 60 k-points) on 4 vCPUs (AMD EPYC), summing to 12 min.", "PBE+U single point, with its SCF unconverged, 6 runs (spin-polarised): from 4.5 min (32 atoms, 80 k-points, light settings) to 35 min (16 atoms, 648 k-points) on 16 vCPUs, summing to 83 min.", "PBE+U relaxation, with its SCF unconverged, 5 runs (16 atoms, spin-polarised): from 3.8 min to 8.2 min (both of those: 180 k-points) on 16 vCPUs, summing to 24 min.", "PBE+U relaxation, 5 runs (16 atoms, spin-polarised): from 7.5 min (196 k-points, 3 steps) to 68 min (180 k-points, 14 steps) on 32 vCPUs, summing to 3.4 h.", "PBE+U relaxation (16 atoms, 486 k-points, spin-polarised, 2 steps): 36 min on 16 vCPUs (Intel Xeon).", "PBE+U single point with band energies (32 atoms, 270 k-points, bands at 343 k-points, spin-polarised): 26 min on 16 vCPUs (Intel Xeon).", "Together these used 564 vCPU-hours."]}}